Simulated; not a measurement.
{"formula": "Sr3Mn2N4", "space_group": "Pnna", "property": "magnetic ground state among collinear orders", "method": {"name": "r²SCAN", "program": "dft", "known_error": "On insulators without a U in our tests, it told rightly whether a magnet has a net moment or is an antiferromagnet in 124 of 135, missed measured ordered moments by 0.4 μB on average, and gave an order to 9 of 22 that really have none. Its competing phases and elements may have used any of our builds. Put on one zero, their energies agreed within 0.13 meV per atom in nine of ten, but about one magnetic run in fifty ended in another state."}, "notes": ["The moments are spins alone, and a site's is that within a sphere whose radius is about 0.4 of its atom's shortest bond.", "A label such as Mn1 counts that element's sites, in the structure's order."], "caution": "Some of these results are doubtful; see the notes after them.", "values": {"magnetic_order": "antiferromagnetic", "kind_of_order_is_decided_in_this_method": true, "net_moment_μB_per_formula_unit": 0.0, "site_moments_μB": {"Mn1": [1.74, -1.74], "Mn2": [3.15, -3.15], "N2": [0.03, -0.03]}, "list_of_orders": [{"order": "the ground state's order (spins opposed in all of the Mn1–Mn2 pairs at 2.60 Å, half of the Mn1–Mn1 pairs at 5.35 Å and half of the Mn2–Mn2 pairs at 5.60 Å)", "energy_meV_per_magnetic_atom": -10.3}, {"order": "spins opposed in all of the Mn1–Mn2 pairs at 2.60 Å, all of the Mn1–Mn1 pairs at 5.35 Å and all of the Mn2–Mn2 pairs at 5.60 Å", "energy_meV_per_magnetic_atom": -4.0}, {"order": "spins opposed in all of the Mn1–Mn2 pairs at 2.60 Å, none of the Mn1–Mn1 pairs at 5.35 Å and none of the Mn2–Mn2 pairs at 5.60 Å", "energy_meV_per_magnetic_atom": 0}]}, "structure": {"cell": {"a": 5.852, "b": 10.029, "c": 9.561}, "sites": [["Sr", "4c", 0.25, 0, 0.0993], ["Sr", "8e", 0.1075, 0.1581, 0.4151], ["Mn", "4c", 0.25, 0, 0.7659], ["Mn", "4d", 0.6323, 0.25, 0.25], ["N", "8e", 0.0138, 0.0818, 0.666], ["N", "8e", 0.1397, 0.6382, 0.6304]], "relaxed_in": "r²SCAN", "starting_structure": "a calculated one from the Materials Project"}, "ground_state": {"method": "r²SCAN", "program": "dft", "energy_above_hull_meV_per_atom": 9}, "notes_on_the_results": {"notes": ["By their coarse meshes of k-points, the list's energies can be several meV off.", "Spins are opposed in all of the Mn1–Mn2 pairs at 2.60 Å.", "This is the lowest state found from 43 collinear starts. The list's distances and energies, per Mn, are from rougher runs with fewer k-points, on the structure relaxed from parallel spins. With the full k-points, and relaxed only where that promised a gain, this state lies 10.3 meV per Mn below the state that parallel spins led to. Relaxing this order promised next to no gain, so its structure is the one to which the parallel start relaxed. Some spins of a parallel start turned over by themselves, so there is no relaxed parallel state to compare with. The list leaves out further states, from +79 up. In the list, the state at 0 is a metal.", "Without a U, the gap in r²SCAN of a compound with moments on an open d shell can be several times too narrow."]}}